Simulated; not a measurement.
{"fragment": "SiHCl2", "formula": "SiHCl2", "covered_by": "F*, 16 in the cell, or 10.2 a nm²", "face": "IrSi(011)", "about": "Part of a network of reactions for the thermal atomic layer deposition of IrSi on itself. The slab was cut from the crystal at rev-vdW-DF2's lattice (a = 5.556, b = 3.295, c = 6.265 Å), and is 7.4 Å thick, with its lowest 50% of atoms held and Si outermost. In rev-vdW-DF2 it had the lowest surface energy, by only 1 to 3%, of 38 endings of 9 low-index faces that aren't polar, each in its smallest cell, at chemical potentials midway between those of the film's equilibria with its two neighbouring solids. In rev-vdW-DF2's tests of this slab with Cl, CO and an adatom, a finer k-mesh than the energies' moved an energy of adsorption by up to 0.03 eV (1.6%), and more held layers by 0.07 eV (4.1%), where the percentages are of those energies' mean size.", "method": "Plane-wave PAW DFT in our DFT code. rev-vdW-DF2 made the structures and vibrations, from starts that learned potentials proposed, and r²SCAN+rVV10, optB88-vdW and RPBE are single points on those structures. optB88-vdW is close kin to rev-vdW-DF2, so their agreement shows little. RPBE has no dispersion, so it binds large fragments too weakly, to the slab and to each other. A star marks what is adsorbed. Energies are electronic, with no zero-point energy unless they say so. PET-MAD ran with D3 dispersion. The slab is Ir48Si48, with its lowest 48 atoms held, in a cell of 1.57 nm² by 22.5 Å, with a dipole correction. Its k-mesh is 2×2 shifted for structures and 2×2 shifted for energies, which are extrapolated from a Gaussian smearing of 0.2 eV. Each energy had a search for lower electronic states. rev-vdW-DF2's also tested for a magnet, and the other methods have spin only where it found one. In a bond or a structure the slab's atoms are marked (s) and the layer's (l), and z is from the slab's highest atom under the layer alone. Atoms count as bonded within 1.22 times the sum of their covalent radii plus 0.1 Å, and hollows of different stacking aren't told apart. Wavenumbers are with the slab held still, so by the reduced mass the stretch of a bond to one of its atoms is too low, by up to about half where that atom is much the lighter. The layer is held still too, so the stretch of a heavy atom's bond to one of its light atoms can be several times too low. The layer's copies are spectators, and whatever the equation names is added to them. Every structure has that same count, which stay whole on the slab but are arranged anew, and its energy is taken against the layer alone, as its own search arranged it, which needn't be the lowest way. What is added can squeeze the spectators into the rest of a small cell, which can cost more than on a wide face at this coverage. Only a metal atom that is added, bare or in a complex, may bond to spectators, and not if one of its ligands is their like. Any other bond to one counts as another species, and so as another step. Whether such a layer would form, or last at a process's temperature, isn't tested here.", "the_layer_alone_in_rev-vdW-DF2": {"copies_by_their_bonds": {"F to 1 Si": 14, "F to 1 Ir and 1 Si": 2}, "it_rebuilds_the_face": "It moves atoms of the slab by up to about 1.5 Å."}, "known_errors": ["Against 9 binding energies of H, O and small molecules on Ru, Rh and Ir, derived from measurements, the mean absolute error was 0.33 eV (29% of the mean size) in rev-vdW-DF2, 0.49 (43%) in r²SCAN+rVV10, 0.33 (29%) in optB88-vdW and 0.29 (25%) in RPBE. In rev-vdW-DF2, all of them were too strong. RPBE's error is mostly that of NH₃ and two alkanes, which it binds too weakly or not at all. In rev-vdW-DF2, 7 differences between them of over 0.2 eV (0.61 on average) were 25% off, and 100% had the right sign. So rev-vdW-DF2 missed our pass mark (0.2 eV and 25%, with differences under 50% off and 85% right in sign). Trends between faces are barely tested. No measured case had a halogen, a precursor or a large ligand, or was on Mo or a compound.", "That check is of clean faces. Among spectators only two values were checked, water's binding among O on Ru and CO's barrier to burning among O on Rh (with 0.44 of a layer, against the measured 0.5), and the mean absolute error was 0.18 eV (20% of the mean size) in rev-vdW-DF2, 0.33 (37%) in r²SCAN+rVV10, 0.18 (21%) in optB88-vdW and 0.27 (30%) in RPBE. These are too few for a pass.", "A lower arrangement may exist. A fragment that is no step's reactant has seldom had such a start.", "Of 161 random states and tops on covered faces, a search twice as long from another seed found one lower by over 0.1 eV for 29 (18%), by 1.12 eV at most, and only a higher one for 25. It found one for 1 of the 2 that had none.", "In 14 random cases with no spin in the narrower cells, VASP's r²SCAN+rVV10 gave the saddles' heights over their two ends within 0.008 eV of this program's on average (1.0% of their mean size), and 0.04 eV at worst."], "search": "The learned potential PET-MAD relaxed 120 starts, and then 64 changes to the lowest. Some were set aside, as a spectator rose out of contact with the slab (30 starts); one of the slab's atoms left its site (23 starts); it broke up (19 starts); it bonded to a spectator (3 starts). Another learned potential relaxed the lowest again. DFT relaxed 3 of the proposed structures.", "reaction": "2 HCl(g) + SiH4(g) → SiHCl2* + 2.5 H2(g)", "its_energy_eV": {"covered": {"r²SCAN+rVV10": -3.83, "optB88-vdW": -3.02, "RPBE": -1.5, "signs": "agree"}, "clean": {"rev-vdW-DF2": -3.3, "r²SCAN+rVV10": -3.62, "optB88-vdW": -3.23, "RPBE": -2.3}}, "rise_from_the_clean_face_eV": {"r²SCAN+rVV10": -0.21, "optB88-vdW": 0.21, "RPBE": 0.8, "signs": "differ"}, "in_rev-vdW-DF2": {"bonded": "Si to 2 Ir; H to 1 Ir", "bonded_on_the_clean_face": "Si to 2 Ir; H to 1 Ir; Cl to 1 Si", "bonds_to_the_slab_Å": {"Si2–Ir(s)": [2.36, 2.52], "H3–Ir(s)": [1.64]}, "own_bonds_Å": {"Cl1–Si2": 2.05, "Si2–H3": 1.84, "Si2–Cl4": 2.04}, "bader_charge_e": 0.63, "bader_charges_e": {"Cl1": -0.65, "Si2": 2.14, "H3": -0.2, "Cl4": -0.66}, "work_function_eV": {"the_layer_alone": 6.9, "with_it": 6.71}, "wavenumbers_cm-1": "64 104 143 153 163 250 274 456 533 566 883 1994", "to_the_nearest_spectators_Å": ["Cl1–F(l) 2.79", "Cl4–F(l) 2.83", "Cl1–F(l) 2.90"], "structure_Å": "Cl1 0.00 0.00 1.22; Si2 -0.96 -1.54 0.27; H3 -2.39 -0.50 -0.24; Cl4 -1.92 -2.48 1.80; Ir(s) 0.07 -2.32 -1.70; Ir(s) -2.52 -1.26 -1.68; F(l) -2.37 1.37 0.65; F(l) -1.47 -4.67 0.07; F(l) 2.30 -1.74 0.93"}, "doubts": ["Some of these results are doubtful; see the notes after them."], "notes_on_the_results": {"doubts": ["SiHCl2*, with the layer, moves an atom of the slab by about 1.81 Å, so it doesn't simply lie on the face as that was cut.", "In rev-vdW-DF2 4 of 5 starts of SiHCl2* on the clean face didn't stay as they were. The lowest of those became SiHCl* + Cl*, 0.48 eV below the given state, which may be short-lived."]}, "run_times": ["a search for a fragment's layers with the learned potential PET-MAD (120 atoms): 2,787 s on 16 vCPUs (AMD EPYC).", "anneals by molecular dynamics, and relaxations with a learned potential, and not DFT (112 atoms): 114 s on one shared H100.", "relaxations with a learned potential, and not DFT, 2 runs (112 to 116 atoms): 1 to 2 s each on one shared H100.", "rev-vdW-DF2 relaxation of a slab in our DFT code, 8 runs (112 to 116 atoms): 133 to 315 s each on 16 vCPUs (AMD EPYC, Intel Xeon).", "rev-vdW-DF2 single point on a slab in our DFT code, with a search for lower electronic states, 5 runs (112 to 116 atoms): 37 to 349 s each on 16 vCPUs (AMD EPYC, Intel Xeon).", "a search for a fragment's poses with the learned potential PET-MAD (100 atoms): 554 s on 16 vCPUs (AMD EPYC).", "a search for a fragment's poses among spectators with the learned potential PET-MAD (116 atoms): 1,637 s on 16 vCPUs (Intel Xeon).", "r²SCAN+rVV10 single point on a slab in our DFT code, with a search for lower electronic states, 3 runs (112 to 116 atoms): 233 to 282 s each on 16 vCPUs (AMD EPYC, Intel Xeon).", "optB88-vdW single point on a slab in our DFT code, with a search for lower electronic states, 3 runs (112 to 116 atoms): 49 to 127 s each on 16 vCPUs (AMD EPYC, Intel Xeon).", "RPBE single point on a slab in our DFT code, with a search for lower electronic states, 3 runs (112 to 116 atoms): 35 to 42 s each on 16 vCPUs (AMD EPYC, Intel Xeon).", "rev-vdW-DF2 force constants of an adsorbate by finite differences in our DFT code (116 atoms): 660 s on 16 vCPUs (Intel Xeon)."]}